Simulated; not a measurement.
{"formula": "MgCrRh2", "space_group": "P4/mmm", "property": "altermagnetism and spin splitting", "method": {"name": "r²SCAN", "program": "dft", "known_error": "Its classing of a given order agreed with a second analysis for all 137 antiferromagnets in our tests, so it is as sure as the calculated order and structure."}, "notes": ["The remaining notes are on the crystal's structure and ground state.", "r²SCAN puts the magnetic metals Cr, Fe and Co too low in energy beside many of their compounds, so one that has been made can seem unstable, most of all where that element is among its competing phases.", "r²SCAN can give a metal moments that are too large, or that the real one lacks, and can choose the wrong order."], "structure": {"cell": {"a": 4.323, "c": 3.027}, "sites": [["Mg", "1a", 0, 0, 0], ["Cr", "1c", 0.5, 0.5, 0], ["Rh", "2e", 0, 0.5, 0.5]], "relaxed_in": "r²SCAN", "starting_structure": "a calculated one from the Alexandria database"}, "values": {"is_altermagnet": false, "largest_spin_moment_within_a_sphere_μB": 3.0}, "ground_state": {"method": "r²SCAN", "program": "dft", "energy_above_hull_meV_per_atom": 27, "magnetic_order": "antiferromagnetic"}, "notes_on_the_results": {"notes": ["In the calculated order, spins are opposed in all of the Cr–Cr pairs at 3.03 Å and in all at 4.32 Å. The real crystal's pattern can be another.", "It isn't an altermagnet, since a translation takes one spin's atoms to the other's, which makes the two spins' bands the same at every k-point. None of the orders that were searched is one."]}}